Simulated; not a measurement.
{"formula": "SrPbGeO4", "space_group": "P2_12_12_1", "property": "phonon spectrum", "method": {"name": "harmonic phonons by finite displacements in r²SCAN", "program": "The DFT code for the forces and phonopy 4.13 for the interpolation, with our own scripts for the force constants and sums", "known_error": "In our tests of r²SCAN on insulators without moments, the highest optical frequency at Γ, without any longitudinal shift, was typically 1.3% from the measured one (91 crystals) and the entropy at 298 K 1.2% (62), with nine in ten within about 6 and 4%, but one soft polar mode was 30% too low."}, "notes": ["The force constants are from frozen waves at 8 distinct wavevectors, on a superlattice that is at least 12 Å across.", "The LO–TO splitting is from Born charges and ε∞ found by perturbation theory with r²SCAN.", "The optical frequencies at Γ are without the shift of the longitudinal modes.", "The sums over the modes are given whether or not the crystal survives to each temperature, and leave out anharmonicity and thermal expansion.", "An instability between the calculated wavevectors could be missed, as could a weak one to a uniform strain.", "The Debye temperature is that of a Debye spectrum with the same mean frequency, and can lie far from the usual one, which rests on the sound waves.", "The dispersion's lines are in the reciprocal axes of the conventional cell, and run from Γ up to the wave that doubles the primitive cell. A point with * is interpolated, which is least sure for the lowest branches, and can make a real mode imaginary. At ζ = 0 the longitudinal modes have their shift for that direction.", "Wavevectors q are in the reciprocal axes of the conventional cell.", "The vibrations are calculated without spin–orbit coupling, which can shift them with such heavy atoms.", "The remaining notes are on the crystal's structure and ground state.", "The gap in r²SCAN is typically 20 to 30% too narrow, by our tests.", "With spin–orbit coupling a gap in r²SCAN is usually too narrow, so it needn't be nearer the real one than the gap without."], "structure": {"cell": {"a": 6.008, "b": 7.323, "c": 9.966}, "sites": [["Sr", "4a", 0.0209, 0.2484, 0.2075], ["Pb", "4a", 0.0681, 0.4371, 0.592], ["Ge", "4a", 0.0247, 0.9634, 0.587], ["O", "4a", 0.0458, 0.5607, 0.0693], ["O", "4a", 0.1075, 0.7374, 0.5499], ["O", "4a", 0.2114, 0.4898, 0.8082], ["O", "4a", 0.2493, 0.9455, 0.1738]], "relaxed_in": "r²SCAN", "starting_structure": "a calculated one from the Materials Project"}, "values": {"has_imaginary_modes": false, "highest_frequency_cm-1": 799, "optical_frequencies_at_gamma_cm-1": [46, 47, 55, 56, 59, 64, 66, 67, 73, 79, 95, 97, 101, 105, 110, 116, 123, 130, 130, 134, 142, 144, 152, 152, 153, 162, 165, 170, 171, 177, 182, 188, 188, 188, 197, 200, 201, 203, 207, 208, 211, 222, 230, 234, 239, 286, 291, 302, 307, 321, 328, 329, 338, 340, 352, 358, 372, 374, 380, 381, 393, 394, 395, 407, 426, 669, 672, 691, 696, 706, 706, 707, 724, 729, 736, 742, 751, 774, 778, 781, 790], "highest_longitudinal_frequency_at_gamma_cm-1": 799, "frequencies_at_zone_boundary_cm-1": {"q = (0, 0, 1/2)": [37, 37, 40, 40, 54, 54, 57, 57, 63, 63, 72, 72, 86, 86, 104, 104, 107, 107, 116, 116, 127, 127, 144, 144, 147, 147, 161, 161, 163, 163, 170, 170, 177, 177, 191, 191, 194, 194, 200, 200, 210, 210, 220, 220, 228, 228, 238, 238, 287, 287, 309, 309, 330, 330, 332, 332, 351, 351, 376, 376, 380, 380, 386, 386, 399, 399, 431, 431, 679, 679, 697, 697, 704, 704, 717, 717, 736, 736, 755, 755, 777, 777, 789, 789], "q = (0, 1/2, 0)": [41, 41, 47, 47, 58, 58, 63, 63, 70, 70, 74, 74, 82, 82, 98, 98, 111, 111, 116, 116, 132, 132, 140, 140, 147, 147, 157, 157, 160, 160, 173, 173, 184, 184, 188, 188, 196, 196, 202, 202, 211, 211, 220, 220, 230, 230, 246, 246, 285, 285, 309, 309, 316, 316, 340, 340, 351, 351, 369, 369, 381, 381, 388, 388, 394, 394, 424, 424, 672, 672, 697, 697, 700, 700, 728, 728, 755, 755, 757, 757, 783, 783, 787, 787], "q = (1/2, 0, 0)": [42, 42, 51, 51, 58, 58, 60, 60, 68, 68, 75, 75, 93, 93, 111, 111, 115, 115, 119, 119, 121, 121, 132, 132, 136, 136, 158, 158, 167, 167, 177, 177, 184, 184, 191, 191, 193, 193, 200, 200, 206, 206, 209, 209, 216, 216, 261, 261, 295, 295, 301, 301, 326, 326, 338, 338, 354, 354, 357, 357, 372, 372, 395, 395, 415, 415, 446, 446, 673, 673, 700, 700, 706, 706, 720, 720, 736, 736, 753, 753, 774, 774, 793, 793], "q = (0, 1/2, 1/2)": [45, 45, 49, 49, 59, 59, 60, 60, 72, 72, 74, 74, 88, 88, 93, 93, 114, 114, 115, 115, 138, 138, 141, 141, 150, 150, 155, 155, 163, 163, 170, 170, 182, 182, 189, 189, 197, 197, 201, 201, 214, 214, 219, 219, 230, 230, 241, 241, 291, 291, 312, 312, 312, 312, 343, 343, 347, 347, 370, 370, 380, 380, 385, 385, 409, 409, 418, 418, 683, 683, 683, 683, 707, 707, 725, 725, 754, 754, 760, 760, 781, 781, 786, 786], "q = (1/2, 0, 1/2)": [45, 45, 46, 46, 56, 56, 57, 57, 70, 70, 75, 75, 91, 91, 98, 98, 111, 111, 120, 120, 121, 121, 133, 133, 142, 142, 161, 161, 163, 163, 180, 180, 184, 184, 187, 187, 199, 199, 199, 199, 207, 207, 213, 213, 232, 232, 242, 242, 296, 296, 300, 300, 326, 326, 342, 342, 350, 350, 354, 354, 369, 369, 393, 393, 432, 432, 434, 434, 682, 682, 688, 688, 706, 706, 718, 718, 740, 740, 753, 753, 777, 777, 791, 791], "q = (1/2, 1/2, 1/2)": [49, 49, 49, 49, 60, 60, 60, 60, 79, 79, 79, 79, 100, 100, 100, 100, 116, 116, 116, 116, 136, 136, 136, 136, 143, 143, 143, 143, 169, 169, 169, 169, 184, 184, 184, 184, 198, 198, 198, 198, 223, 223, 223, 223, 244, 244, 244, 244, 302, 302, 302, 302, 330, 330, 330, 330, 352, 352, 352, 352, 374, 374, 374, 374, 434, 434, 434, 434, 685, 685, 685, 685, 715, 715, 715, 715, 755, 755, 755, 755, 783, 783, 783, 783], "q = (1/2, 1/2, 0)": [51, 51, 53, 53, 59, 59, 62, 62, 77, 77, 83, 83, 100, 100, 103, 103, 117, 117, 120, 120, 129, 129, 138, 138, 144, 144, 149, 149, 162, 162, 168, 168, 184, 184, 185, 185, 194, 194, 201, 201, 209, 209, 224, 224, 240, 240, 258, 258, 299, 299, 302, 302, 329, 329, 331, 331, 346, 346, 359, 359, 373, 373, 382, 382, 416, 416, 446, 446, 674, 674, 697, 697, 716, 716, 717, 717, 749, 749, 756, 756, 777, 777, 790, 790]}, "dispersion_cm-1": {"(ζ, 0, 0)": {"ζ = 0": [0, 0, 0, 46, 47, 56, 57, 59, 65, 66, 67, 73, 79, 97, 101, 103, 105, 110, 116, 123, 130, 130, 140, 142, 144, 152, 153, 153, 163, 169, 170, 177, 180, 182, 188, 188, 188, 197, 200, 201, 203, 208, 211, 222, 227, 234, 239, 240, 286, 292, 302, 307, 321, 329, 337, 338, 340, 352, 372, 374, 380, 381, 385, 393, 394, 401, 407, 463, 669, 672, 691, 696, 706, 707, 724, 729, 736, 738, 744, 751, 774, 778, 790, 799], "ζ = 1/4*": [28, 34, 44, 48, 51, 55, 58, 60, 65, 67, 71, 76, 89, 95, 101, 104, 109, 112, 118, 120, 128, 132, 136, 137, 143, 146, 154, 157, 164, 167, 172, 175, 176, 184, 188, 189, 193, 196, 199, 202, 205, 205, 212, 217, 219, 224, 247, 257, 287, 294, 304, 311, 315, 331, 336, 341, 344, 348, 363, 366, 374, 378, 392, 396, 398, 412, 424, 460, 671, 673, 694, 698, 705, 710, 719, 726, 735, 739, 747, 752, 775, 776, 792, 796], "ζ = 1/2": [42, 42, 51, 51, 58, 58, 60, 60, 68, 68, 75, 75, 93, 93, 111, 111, 115, 115, 119, 119, 121, 121, 132, 132, 136, 136, 158, 158, 167, 167, 177, 177, 184, 184, 191, 191, 193, 193, 200, 200, 206, 206, 209, 209, 216, 216, 261, 261, 295, 295, 301, 301, 326, 326, 338, 338, 354, 354, 357, 357, 372, 372, 395, 395, 415, 415, 446, 446, 673, 673, 700, 700, 706, 706, 720, 720, 736, 736, 753, 753, 774, 774, 793, 793]}, "(0, ζ, 0)": {"ζ = 0": [0, 0, 0, 46, 50, 55, 56, 59, 64, 65, 67, 73, 82, 95, 97, 101, 105, 111, 116, 123, 130, 130, 134, 142, 145, 152, 152, 153, 162, 165, 171, 177, 182, 186, 188, 188, 190, 200, 201, 203, 203, 207, 208, 221, 222, 231, 239, 242, 286, 291, 302, 310, 321, 328, 338, 340, 352, 358, 372, 373, 375, 380, 393, 394, 394, 395, 422, 426, 669, 672, 691, 700, 706, 707, 724, 729, 736, 741, 742, 774, 778, 781, 789, 795], "ζ = 1/4*": [23, 28, 40, 46, 52, 56, 59, 63, 63, 72, 72, 74, 78, 90, 98, 101, 104, 110, 120, 121, 123, 134, 135, 143, 148, 149, 155, 157, 158, 163, 177, 178, 178, 183, 188, 191, 192, 198, 199, 205, 206, 210, 215, 220, 228, 233, 233, 248, 286, 289, 304, 313, 315, 325, 336, 340, 350, 360, 363, 373, 380, 381, 389, 390, 394, 397, 424, 425, 671, 673, 693, 700, 703, 703, 727, 730, 738, 749, 749, 770, 780, 782, 787, 793], "ζ = 1/2": [41, 41, 47, 47, 58, 58, 63, 63, 70, 70, 74, 74, 82, 82, 98, 98, 111, 111, 116, 116, 132, 132, 140, 140, 147, 147, 157, 157, 160, 160, 173, 173, 184, 184, 188, 188, 196, 196, 202, 202, 211, 211, 220, 220, 230, 230, 246, 246, 285, 285, 309, 309, 316, 316, 340, 340, 351, 351, 369, 369, 381, 381, 388, 388, 394, 394, 424, 424, 672, 672, 697, 697, 700, 700, 728, 728, 755, 755, 757, 757, 783, 783, 787, 787]}, "(0, 0, ζ)": {"ζ = 0": [0, 0, 0, 46, 47, 55, 59, 59, 64, 66, 67, 79, 80, 95, 97, 101, 105, 110, 116, 123, 130, 133, 134, 142, 144, 152, 152, 162, 165, 170, 170, 171, 177, 184, 188, 188, 191, 197, 201, 203, 207, 208, 211, 222, 231, 234, 237, 239, 286, 291, 302, 307, 328, 329, 335, 338, 340, 358, 372, 374, 380, 381, 385, 393, 395, 407, 426, 434, 672, 691, 694, 696, 706, 706, 707, 726, 729, 741, 751, 759, 774, 781, 787, 790], "ζ = 1/4*": [20, 21, 36, 45, 50, 52, 57, 60, 64, 64, 65, 78, 82, 92, 101, 103, 106, 109, 115, 123, 124, 134, 137, 143, 144, 154, 155, 157, 164, 168, 169, 173, 176, 181, 190, 190, 191, 197, 199, 204, 207, 210, 214, 222, 230, 233, 235, 239, 286, 289, 305, 308, 328, 330, 333, 335, 345, 356, 374, 374, 380, 380, 384, 393, 394, 405, 428, 433, 674, 686, 695, 700, 702, 706, 711, 722, 732, 740, 752, 757, 775, 780, 788, 790], "ζ = 1/2": [37, 37, 40, 40, 54, 54, 57, 57, 63, 63, 72, 72, 86, 86, 104, 104, 107, 107, 116, 116, 127, 127, 144, 144, 147, 147, 161, 161, 163, 163, 170, 170, 177, 177, 191, 191, 194, 194, 200, 200, 210, 210, 220, 220, 228, 228, 238, 238, 287, 287, 309, 309, 330, 330, 332, 332, 351, 351, 376, 376, 380, 380, 386, 386, 399, 399, 431, 431, 679, 679, 697, 697, 704, 704, 717, 717, 736, 736, 755, 755, 777, 777, 789, 789]}}, "density_of_states": {"bin_width_cm-1": 40, "percent_of_modes": [1, 13, 9, 10, 12, 9, 2, 5, 7, 7, 4, 1, 0, 0, 0, 0, 2, 6, 6, 5]}, "mean_frequency_cm-1": 305, "mean_frequency_by_element_cm-1": {"Sr": 138, "Pb": 84, "Ge": 296, "O": 404}, "debye_temperature_of_the_mean_frequency_K": 584, "widest_gap_cm-1": 206, "branch_groups": [{"branches": 48, "range_cm-1": [0, 261], "kinetic_energy_percent": {"O": 35, "Sr": 25, "Pb": 25, "Ge": 16}}, {"branches": 20, "range_cm-1": [285, 463], "kinetic_energy_percent": {"O": 86, "Ge": 13}}, {"branches": 16, "range_cm-1": [669, 799], "kinetic_energy_percent": {"O": 87, "Ge": 13}}], "zero_point_energy_meV_per_atom": 56.7, "vibrational_free_energy_meV_per_atom": {"50 K": 56, "100 K": 53, "200 K": 39, "298 K": 16, "600 K": -92, "1000 K": -291}, "vibrational_entropy_J_per_K_mol_atoms": {"50 K": 3.1, "100 K": 8.7, "200 K": 18.6, "298 K": 26.0, "600 K": 41.4, "1000 K": 53.6}, "isochoric_heat_capacity_J_per_K_mol_atoms": {"50 K": 5.4, "100 K": 11.1, "200 K": 17.2, "298 K": 20.1, "600 K": 23.4, "1000 K": 24.3}, "isochoric_specific_heat_at_298_K_J_per_g_K": 0.327, "mean_on_site_force_constant_N_per_m": {"Sr": 112, "Pb": 132, "Ge": 570, "O": 203}, "rms_displacement_along_one_axis_at_298_K_Å": {"Sr": 0.087, "Pb": 0.1, "Ge": 0.075, "O": 0.107}, "rms_displacement_along_one_axis_at_0_K_Å": {"Sr": 0.04, "Pb": 0.036, "Ge": 0.036, "O": 0.063}, "rms_displacement_by_axis_at_298_K_Å": {"Sr": {"a": 0.088, "b": 0.082, "c": 0.09}, "Pb": {"a": 0.1, "b": 0.097, "c": 0.101}, "Ge": {"a": 0.075, "b": 0.078, "c": 0.072}, "O": {"a": 0.104, "b": 0.104, "c": 0.111}}}, "ground_state": {"method": "r²SCAN", "program": "dft", "energy_above_hull_meV_per_atom": 0, "magnetic_order": "none"}, "notes_on_the_results": {"notes": ["The zone's boundary is listed only where a wave doubles the cell. The softest mode there has 62% of its kinetic energy on Pb, 14% on Ge, 13% on Sr and 11% on O, and moves the atoms mostly along b. Pb moves furthest."]}, "run_times": {"this_property": ["r²SCAN single point, 56 runs: from 23 s (28 atoms, 32 k-points) to 5.6 min (56 atoms, 16 k-points) on 4 vCPUs, summing to 87 min.", "r²SCAN single point, 133 runs: from 14 s (28 atoms, 32 k-points) to 47 s (56 atoms, 16 k-points) on 16 vCPUs, summing to 58 min.", "r²SCAN single point, 2 runs: 3 s (28 atoms, 32 k-points) and 3 s (56 atoms, 16 k-points) on one H100 GPU.", "r²SCAN DFPT permittivity and Born charges with their ground state (28 atoms, 24 k-points, further k-points of its own for the field's response): 2.5 min on 4 vCPUs (Intel Xeon 6975P-C).", "phonopy, phonon spectrum and thermal properties from given force constants (28 atoms): 8 s on 4 vCPUs (AMD EPYC).", "phonopy, phonon density of states from given force constants (28 atoms): 2 s on 4 vCPUs (AMD EPYC).", "phonopy, phonon dispersion from given force constants (28 atoms): 3 s on 4 vCPUs (AMD EPYC).", "Together these used 21 vCPU-hours and 6 s of an H100."]}}